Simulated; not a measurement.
{"formula": "Pb2LaSbO6", "space_group": "R-3", "property": "spin–orbit splittings at the band edges", "method": {"name": "r²SCAN with spin–orbit coupling", "program": "dft", "known_error": "In our tests on 11 semiconductors with no atom heavier than tellurium, r²SCAN's split-off energies were typically 5% under the measured ones (in Carrier and Wei, arXiv:cond-mat/0403409), while its gaps are usually too narrow, and its spin splittings have had only one test against measurement (Sakano et al., arXiv:1205.3005)."}, "notes": ["The bands, and so the gap, were made self-consistent with spin–orbit coupling, with no atom moved.", "The crystal has an inversion, which with time reversal keeps every level twofold, so no band's spins are split.", "Coordinates of k are in the reciprocal axes of the conventional cell.", "The remaining notes are on the crystal's structure and ground state.", "The gap in r²SCAN is typically 20 to 30% too narrow, by our tests.", "With spin–orbit coupling a gap in r²SCAN is usually too narrow, so it needn't be nearer the real one than the gap without."], "caution": "The crystal's structure or ground state is in some doubt; see the notes after the results.", "structure": {"cell": {"a": 6.214, "c": 14.032}, "sites": [["Pb", "6c", 0, 0, 0.2729], ["La", "3a", 0, 0, 0], ["Sb", "3b", 0, 0, 0.5], ["O", "18f", 0.0534, 0.4499, 0.254]], "relaxed_in": "r²SCAN", "starting_structure": "a calculated one, made by putting other elements into a structure from the Materials Project or the Crystallography Open Database and relaxing it with the learned potential PET-OMat"}, "values": {"r²SCAN_gap_without_the_coupling_eV": 3.34, "r²SCAN_gap_with_the_coupling_eV": 3.11, "valence_top_at": "zone-boundary point k = (0, 0.5, 1)", "conduction_bottom_at": "zone-boundary point k = (0, 0.5, 1)", "valence_spin_splitting_meV": 0, "valence_spin_splitting_coefficient_α_eV_Å": 0, "conduction_spin_splitting_meV": 0, "conduction_spin_splitting_coefficient_α_eV_Å": 0}, "ground_state": {"method": "r²SCAN", "program": "dft", "energy_above_hull_meV_per_atom": 42, "magnetic_order": "none"}, "notes_on_the_results": {"notes": ["Without the coupling, neither edge is a threefold level that lies clear of the other bands, so no split-off energy is given.", "The remaining notes are on the crystal's structure and ground state.", "Another structure of this formula, one built by analogy with a form of Pb₂TmSbO₆, in space group C2/c, lies 8 meV per atom below the crystal."]}, "run_times": {"this_property": ["r²SCAN+SOC single point with band energies (10 atoms, 4×4×4 k-mesh, with a search for the band edges over many further k-points): 4 s on 16 vCPUs (AMD EPYC)."]}}